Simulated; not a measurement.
{"series": "SiBr3N(CH3)2*, on the clean faces of conductors", "what_changes": "the face", "about": "These values are gathered from the members' own records, and the series may have further members that aren't given here. A pair of members is compared in the methods that have both. The methods disagree on it if two put it in opposite orders, each by more than any stated margin, and it's otherwise too close to tell if one is within that margin. Signs are counted likewise. A percentage is null where the mean size is within the margin. Agreement between methods doesn't show that they're right.", "quantities": [{"quantity": "the energy of SiBr3N(CH3)2(g) → SiBr3N(CH3)2*, in eV", "methods_and_checks": ["Plane-wave PAW DFT. rev-vdW-DF2 made the structures and vibrations, from starts that learned potentials proposed, and r²SCAN+rVV10, optB88-vdW and RPBE are single points on those structures. optB88-vdW is close kin to rev-vdW-DF2, so their agreement shows little, and RPBE has no dispersion, so it binds large fragments too weakly. A star marks what is adsorbed. Each fragment is alone in its cell on a clean face, where a film that grows is crowded and rough. Energies are electronic, with no zero-point energy unless they say so. Against 9 binding energies of H, O and small molecules on Ru, Rh and Ir, derived from measurements, the mean absolute error was 0.33 eV (29% of the mean size) in rev-vdW-DF2, 0.49 (43%) in r²SCAN+rVV10, 0.33 (29%) in optB88-vdW and 0.29 (25%) in RPBE. In rev-vdW-DF2, all of them were too strong. RPBE's error is mostly that of NH₃ and two alkanes, which it binds too weakly or not at all. In rev-vdW-DF2, 7 differences between them of over 0.2 eV (0.61 on average) were 25% off, and 100% had the right sign. So rev-vdW-DF2 missed our pass mark (0.2 eV and 25%, with differences under 50% off and 85% right in sign). Trends between faces are barely tested. No measured case had a halogen, a precursor or a large ligand, or was on Mo or a compound."], "members": [{"member": "C49-TiSi₂(021)", "rev-vdW-DF2": -0.75, "r²SCAN+rVV10": -0.76, "optB88-vdW": -0.88, "RPBE": 0.35}, {"member": "C54-TiSi₂(111)", "rev-vdW-DF2": -0.73, "r²SCAN+rVV10": -0.74, "optB88-vdW": -0.86, "RPBE": 0.36}, {"member": "C54-TiSi₂(131)", "note": "In DFT 1 of its 5 starts didn't stay whole, and the lowest of those became SiBr2N(CH3)2* + Br*, so this minimum may be a high and short-lived one, whose energy is no guide to how strongly the face binds it.", "rev-vdW-DF2": -1.36, "r²SCAN+rVV10": -1.39, "optB88-vdW": -1.49, "RPBE": -0.04}, {"member": "HfSi(210)", "rev-vdW-DF2": -1.12, "r²SCAN+rVV10": -1.15, "optB88-vdW": -1.23, "RPBE": 0.17}, {"member": "Mo₅Si₃(110)", "rev-vdW-DF2": -0.67, "r²SCAN+rVV10": -0.71, "optB88-vdW": -0.82, "RPBE": 0.36}, {"member": "NbSi₂(10-12)", "rev-vdW-DF2": -0.79, "r²SCAN+rVV10": -0.8, "optB88-vdW": -0.86, "RPBE": 0.56}, {"member": "TaSi₂(10-12)", "rev-vdW-DF2": -0.8, "r²SCAN+rVV10": -0.81, "optB88-vdW": -0.92, "RPBE": 0.41}, {"member": "TiSi(210)", "rev-vdW-DF2": -1.03, "r²SCAN+rVV10": -1.04, "optB88-vdW": -1.15, "RPBE": 0.22}, {"member": "ZrSi₂(021)", "rev-vdW-DF2": -0.77, "r²SCAN+rVV10": -0.79, "optB88-vdW": -0.91, "RPBE": 0.38}, {"member": "hexagonal MoSi₂(10-11)", "rev-vdW-DF2": -0.73, "r²SCAN+rVV10": -0.75, "optB88-vdW": -0.88, "RPBE": 0.35}, {"member": "tetragonal MoSi₂(110)", "rev-vdW-DF2": -2.28, "r²SCAN+rVV10": -2.14, "optB88-vdW": -2.33, "RPBE": -0.61}, {"member": "tetragonal MoSi₂(112)", "rev-vdW-DF2": -1.03, "r²SCAN+rVV10": -1.09, "optB88-vdW": -1.11, "RPBE": 0.41}, {"member": "tetragonal WSi₂(112)", "rev-vdW-DF2": -1.04, "r²SCAN+rVV10": -1.13, "optB88-vdW": -1.13, "RPBE": 0.41}], "agreement": {"margin": 0.05, "all methods but RPBE": {"on_each_member's_sign": {"agree": 13, "disagree": 0}, "on_each_pair's_order": {"agree": 56, "disagree": 0, "too_close_to_tell": 22}}, "all methods": {"on_each_member's_sign": {"agree": 1, "disagree": 11, "too_close_to_tell": 1}, "on_each_pair's_order": {"agree": 40, "disagree": 9, "too_close_to_tell": 29}}, "r²SCAN+rVV10 against rev-vdW-DF2": {"on_each_member's_sign": {"agree": 13, "disagree": 0}, "on_each_pair's_order": {"agree": 59, "disagree": 0, "too_close_to_tell": 19}, "mean_difference": -0.0154, "mean_absolute_difference_as_percent_of_the_mean_size": 3.7, "mean_absolute_difference_in_changes_between_members_as_percent_of_their_mean_size": 11.6}, "optB88-vdW against rev-vdW-DF2": {"on_each_member's_sign": {"agree": 13, "disagree": 0}, "on_each_pair's_order": {"agree": 59, "disagree": 0, "too_close_to_tell": 19}, "mean_difference": -0.113, "mean_absolute_difference_as_percent_of_the_mean_size": 11.2, "mean_absolute_difference_in_changes_between_members_as_percent_of_their_mean_size": 8.8}, "RPBE against rev-vdW-DF2": {"on_each_member's_sign": {"agree": 1, "disagree": 11, "too_close_to_tell": 1}, "on_each_pair's_order": {"agree": 41, "disagree": 8, "too_close_to_tell": 29}, "mean_difference": 1.26, "mean_absolute_difference_as_percent_of_the_mean_size": 125.4, "mean_absolute_difference_in_changes_between_members_as_percent_of_their_mean_size": 51.6}}}]}